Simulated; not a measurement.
{"formula": "Ni2RuRh", "space_group": "Cm", "property": "orbital make-up of the electronic states", "method": {"name": "r²SCAN, with Löwdin's projections of the states", "program": "our DFT code", "known_error": "In our tests on 61 crystals, our DFT code and VASP agreed within 0.05 eV on a centre and 1 point on a share nine times in ten, but another choice of orbitals often changes a share by 10 to 60% of itself, and typically moves a centre by 0.1 eV, or by 0.3 for an early metal's d and 0.7 for a metal's p."}, "notes": ["Our DFT code projects the states on free atoms' orbitals, made orthogonal by Löwdin's method, and our own script averages over energy, so counts and shares are approximate.", "A shell's centre is the mean energy of the middle 80% of its filled states, over all its element's atoms, and its marks are the means around their 10% and 90% points. Its count includes its share of the bonds, so a formally empty shell has one too.", "Energies are from the Fermi level, and states are counted down to −12 eV. A shell may have gaps between its marks, so its centre is a mean and needn't be a level. Weight in a distant band can pull a mark far out, and the centre too.", "Densities of states are of both spins, and are converged to about 5%, except beside narrow peaks and in dips. Those at the Fermi level are averaged over about 0.1 eV, so beside a steep edge they take in its tail.", "The rest of the states lies in shells that aren't named, such as most elements' outer s, or in no orbital, as between the atoms. Most metals' empty p shells aren't projected on, so their neighbours' counts and shares take in part of that weight."], "caution": "The crystal's structure or ground state is in some doubt; see the notes after the results.", "structure": {"cell": {"a": 8.586, "b": 2.617, "c": 4.387, "beta": 100.52}, "sites": [["Ni", "2a", 0, 0, 0], ["Ni", "2a", 0.2542, 0, 0.769], ["Ru", "2a", 0.5047, 0, 0.5115], ["Rh", "2a", 0.7525, 0, 0.266]], "relaxed_in": "r²SCAN", "starting_structure": "a calculated one from the Alexandria database"}, "values": {"filled_shells": {"Ni 3d": {"electrons_per_atom": 8.8, "centre_eV": -1.98, "lower_mark_eV": -4.1, "upper_mark_eV": -0.5}, "Ru 4d": {"electrons_per_atom": 7.2, "centre_eV": -3.27, "lower_mark_eV": -5.6, "upper_mark_eV": -0.7}, "Rh 4d": {"electrons_per_atom": 8.2, "centre_eV": -3.39, "lower_mark_eV": -5.6, "upper_mark_eV": -0.8}}, "states_at_the_fermi_level_per_eV_per_atom": 1.02, "mean_states_per_eV_per_atom_in_ranges_from_the_fermi_level": {"−1.5 to 0 eV": 1.68, "−0.3 to 0 eV": 1.21, "0 to 0.3 eV": 1.14, "0 to 1.5 eV": 0.93}, "shares_at_the_fermi_level_percent": {"Ni 3d": 48, "Ru 4d": 27, "Rh 4d": 21, "the rest": 5}, "states_at_the_fermi_level_per_eV_per_atom_of_its_element": {"Ni 3d": 0.97, "Ru 4d": 1.08, "Rh 4d": 0.84}}, "ground_state": {"method": "r²SCAN", "program": "our DFT code", "energy_above_hull_meV_per_atom": 94, "magnetic_order": "antiferromagnetic", "kind_of_order_is_decided_in_this_method": false}, "notes_on_the_results": {"notes": ["Within 1.5 eV of the Fermi level the density of states, per eV and atom and averaged over about 0.1 eV, is highest (1.93) at −1.20 eV. Within 1.5 eV of the Fermi level it is lowest (0.31) at the upper end of that range.", "The remaining notes are on the crystal's structure and ground state.", "The magnetic order is undecided, since the lowest states are too close to rank with confidence. Only some starts reach its moments, and DFT often gives such a metal moments that the real one lacks, so this one's may not be real."]}, "run_times": {"this_property": ["Our DFT code, r²SCAN single point with density of states, 2 runs (8 atoms, 3,000-point k-mesh for the density of states, spin-polarised): 1.7 min (520 k-points) and 1.9 min (1,820 k-points) on 16 vCPUs (AMD EPYC)."]}}